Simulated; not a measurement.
{"formula": "Ba2MnSi2O7", "space_group": "C2/c", "property": "band gap and magnetic moments under pressure", "method": {"name": "r²SCAN+U (U = 1.7 eV on Mn), from cells of slightly less and more volume with the shape and atoms relaxed, at 0 K", "program": "dft", "known_error": "In our tests of r²SCAN on nine mostly stiff crystals without moments, the gap's dE/d ln V was on average 1.0 eV from the measured one and its dE/dP 7 meV per GPa, though a soft crystal's error per GPa can be many times that, and those tests say nothing of a magnet's slopes."}, "notes": ["The remaining notes are on the crystal's structure and ground state.", "In our tests on oxides of divalent Mn or Ni, the gap in r²SCAN with a U was mostly too narrow, by up to 1.8 eV.", "r²SCAN+U can choose the wrong magnetic order, or give one to a crystal that really has none."], "caution": "The crystal's structure or ground state is in some doubt; see the notes after the results.", "structure": {"cell": {"a": 8.539, "b": 10.72, "c": 8.626, "beta": 111.48}, "sites": [["Ba", "8f", 0.2255, 0.0419, 0.4739], ["Mn", "4e", 0, 0.7387, 0.25], ["Si", "8f", 0.113, 0.2848, 0.1398], ["O", "4e", 0, 0.3339, 0.25], ["O", "8f", 0.0269, 0.3558, 0.962], ["O", "8f", 0.1113, 0.1348, 0.1329], ["O", "8f", 0.2026, 0.153, 0.7633]], "relaxed_in": "r²SCAN+U (U = 1.7 eV on Mn)", "starting_structure": "a calculated one from the Open Quantum Materials Database"}, "values": {"gap_slope_with_pressure_meV_per_GPa": 36.4, "gap_slope_with_log_volume_eV": -2.77, "least_direct_gap_slope_with_log_volume_eV": -2.58, "log_moment_slope_with_log_volume": 0.01, "hydrostatic_bulk_modulus_GPa": 76.1}, "ground_state": {"method": "r²SCAN+U", "program": "dft", "energy_above_hull_meV_per_atom": 7, "band_gap_eV": 3.72, "magnetic_order": "antiferromagnetic"}, "notes_on_the_results": {"notes": ["With 2% less and more volume (steps of 0.02 in ln V), and the shape and atoms relaxed, in the same magnetic order, the pressure changes by +1.58 and −1.46 GPa, which is a bulk modulus of 76.1 GPa. Each 1% of volume changes a by 0.32%, b by 0.36% and c by 0.22%, and the angles too.", "The r²SCAN+U gap changes by +55 meV when squeezed and by −55 meV when stretched, so dE/d ln V is −2.77 eV and dE/dP is 36.4 meV per GPa.", "The least direct gap changes by +51 meV when squeezed and by −52 meV when stretched, so its dE/d ln V is −2.58 eV and its dE/dP is 33.9 meV per GPa.", "The integral of the spin density's size, which is 0.42 μB per atom, changes by −0.02% when squeezed and by +0.02% when stretched, so d ln m/d ln V is 0.01.", "The remaining notes are on the crystal's structure and ground state.", "The crystal lies 7 meV per atom above another structure of this formula, one from OQMD in space group P-42_1m."]}, "run_times": {"this_property": ["r²SCAN+U relaxation in a fixed cell, 7 runs (24 atoms, 120 k-points, spin-polarised): from 63 s (2 steps) to 1.8 min (5 steps) on 16 vCPUs (AMD EPYC), summing to 10 min.", "r²SCAN+U single point with band energies, 3 runs (24 atoms, 120 k-points, bands at 58 k-points, spin-polarised): 54 to 58 s each on 16 vCPUs (AMD EPYC), summing to 2.8 min.", "Together these used 3.4 vCPU-hours."]}}